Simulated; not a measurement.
{"molecule": "ReO2(OMe)", "what": "The cross section and rate for the ionisation of methoxodioxorhenium by electrons, with its polarisability, in the gas", "formula": "CH3O3Re", "ligands": {"OMe": "methoxo"}, "about": "Each species is calculated as one molecule in vacuum, in its lowest form found. Molecules are chosen to fill series, and some have never been made.", "series": ["The ions of MO2(OMe), in the gas", "The ions of ReO2X, in the gas", "The ions of ReOₙ(OMe), in the gas"], "method": {"structure": "The lowest form found of the neutral, a singlet, from starts that the learned potential OrbMol-v2 proposed. It was relaxed in ωB97X-D3(BJ), in PySCF.", "cross_section": "The binary-encounter-Bethe (BEB) model of Kim and Rudd (Phys. Rev. A 50, 3954), a formula with no fitted constant, on the binding and kinetic energies of Hartree–Fock orbitals from PySCF 2.15.1. Those are in def2-TZVP. The level with the largest share (99%) of the orbital that ωB97X-D3(BJ)'s ion lacks is moved to ωB97M-V's vertical ionisation energy, as is any that lies above that, and the others keep Hartree–Fock's energies, which are often too deep. The rates depend strongly on those levels, so they're rougher than the peak. It's the total over all the ions that a collision gives, but leaves out excitation followed by autoionisation. Orbitals of like energies are listed together. Atoms beyond Ne have that basis uncontracted, and SBKJC core potentials, after Huo and Kim (Chem. Phys. Lett. 319, 576). Ionisation from those cores is left out.", "on_G₀W₀'s_levels": "The same sum, on ωB97X-D3(BJ)'s orbitals in that basis, with their binding energies from PySCF's G₀W₀ (density-fitted, by analytic continuation), and with no level moved. Each estimates a band of the photoelectron spectrum, without spin–orbit coupling, though beyond about 20 eV a real band often breaks up into satellites. Levels that DFT puts deeper than 40 eV only keep DFT's energies, and are marked so. A level's make-up is Löwdin's, in the free atoms' orbitals.", "dipole_and_polarisability": "ωB97M-V without its VV10 term, in PySCF, with all electrons in x2c-TZVPPall and diffuse functions. The polarisability is the electronic part alone, from the dipole in small static fields."}, "checks_against_measurements": ["On 1 measured peak cross section of a transition metal's compound, BEB on Hartree–Fock's levels is off by 0.30 Å² (2.0%), but that is too few to judge. BEB on G₀W₀'s levels is off by 9.7%.", "The rates, and the cross sections away from the peak, aren't checked.", "On 23 measured first photoelectron bands of transition metals' compounds (mostly closed shells), G₀W₀ is off by a mean of 0.25 eV (2.6%) and at most 0.7 eV, which passes the limit of 5% that was set beforehand. Their deeper levels aren't checked.", "On 16 measured polarisabilities (of hydrides, halides, three metallocenes and OsO4), ωB97M-V is off by a mean of 0.31 Å³ (3.6%), which passes the limit of 6% that was set beforehand, as do its trends. It had no case like this one, so this counts as unchecked."], "doubts": ["Some of these results are doubtful; see the notes after them."], "vertical_ionisation_energy_eV": {"ωB97M-V": 9.37, "PBE0-D3(BJ)": 9.15, "r²SCAN-D4": 8.97, "B2GP-PLYP-D3(BJ)": 9.33, "CCSD(T)": 9.18}, "Hartree–Fock_orbitals_[binding_eV,kinetic_eV,electrons]": [[10.7, 43.1, 2, "moved to the ionisation energy"], [13.3, 53.7, 2], [13.5, 63.1, 2], [13.9, 57.8, 2], [14.8, 46.7, 2], [15.0, 58.7, 2], [15.1, 51.3, 2], [16.7, 55.7, 2], [17.2, 57.7, 2], [18.5, 37.1, 2], [18.8, 44.9, 2], [19.7, 49.6, 2], [26.6, 44.5, 2], [34.6, 81.6, 4], [38.0, 72.6, 2], [61.6, 53.6, 4], [62.4, 52.7, 2], [104.5, 39.9, 2], [308.2, 436.0, 2], [560.9, 794.6, 6]], "BEB_cross_section_Å²": {"10 eV": 0.0785, "12 eV": 0.342, "15 eV": 0.899, "20 eV": 2.79, "30 eV": 6.16, "50 eV": 9.35, "70 eV": 10.4, "100 eV": 10.6, "200 eV": 9.06, "500 eV": 5.64, "1000 eV": 3.5}, "its_peak": {"eV": 91, "Å²": 10.6}, "BEB_rate_coefficient_for_Maxwellian_electrons_m³_per_s": {"kT = 2 eV": {"value": 1.8e-16, "with_the_methods'_highest_and_lowest_ionisation_energies": [1.8e-16, 2.3e-16]}, "kT = 3 eV": {"value": 1.5e-15, "with_the_methods'_highest_and_lowest_ionisation_energies": [1.5e-15, 1.7e-15]}, "kT = 5 eV": {"value": 1e-14, "with_the_methods'_highest_and_lowest_ionisation_energies": [1e-14, 1.1e-14]}, "kT = 10 eV": {"value": 6.1e-14, "with_the_methods'_highest_and_lowest_ionisation_energies": [6.1e-14, 6.3e-14]}}, "on_G₀W₀'s_levels": {"G₀W₀_levels_[binding_eV,kinetic_eV,electrons,make-up]": [[9.0, 40.1, 2, "60% Re 5d, 28% Re 6s"], [11.8, 65.5, 2, "98% O 2p"], [12.3, 58.8, 4, "82% O 2p"], [13.2, 62.4, 2, "76% O 2p"], [13.6, 49.4, 2, "50% O 2p, 27% Re 5d"], [13.9, 53.5, 2, "61% O 2p, 38% Re 5d"], [14.8, 58.2, 2, "55% O 2p, 20% Re 5d"], [15.1, 55.1, 2, "56% O 2p, 24% Re 5d"], [17.0, 36.5, 2, "41% C 2p, 32% O 2p"], [17.1, 41.7, 2, "40% O 2p, 32% C 2p"], [17.9, 50.8, 2, "46% O 2p, 22% C 2p"], [23.7, 46.9, 2, "37% C 2s, 28% H 1s"], [28.6, 84.6, 2, "83% O 2s"], [29.2, 81.4, 2, "80% O 2s"], [32.3, 73.0, 2, "68% O 2s"], [54.5, 54.2, 2, "99% Re 5p", "DFT's"], [55.7, 53.0, 4, "94% Re 5p", "DFT's"], [93.4, 40.4, 2, "97% Re 5s", "DFT's"], [282.1, 435.6, 2, "99% C 1s", "DFT's"], [524.4, 793.9, 6, "100% O 1s", "DFT's"]], "BEB_cross_section_Å²": {"10 eV": 0.139, "12 eV": 0.446, "15 eV": 1.52, "20 eV": 4.03, "30 eV": 7.83, "50 eV": 11.3, "70 eV": 12.3, "100 eV": 12.4, "200 eV": 10.4, "500 eV": 6.42, "1000 eV": 3.97}, "its_peak": {"eV": 86, "Å²": 12.5}, "BEB_rate_coefficient_for_Maxwellian_electrons_m³_per_s": {"kT = 2 eV": 2.8e-16, "kT = 3 eV": 2.2e-15, "kT = 5 eV": 1.5e-14, "kT = 10 eV": 7.9e-14}, "agreement": "Its first level, at 9.04 eV, is 3% below ωB97M-V's vertical ionisation energy without its spin–orbit shift. Its peak is 18% above that on Hartree–Fock's levels, and its rate at kT = 3 eV is 49% above theirs."}, "in_ωB97M-V": {"dipole_moment_D": 4.97, "mean_polarisability_Å³": 9.3}, "atoms_in_ωB97X-D3(BJ)_Å": "Re 0.000 0.000 0.000; O 0.777 -1.472 -0.254; O -0.474 0.806 -1.398; C -0.186 0.548 3.041; O -0.329 0.722 1.639; H -1.183 0.500 3.481; H 0.349 1.413 3.436; H 0.365 -0.367 3.263", "notes_on_the_results": {"doubts": ["In the reference determinant of B2GP-PLYP-D3(BJ), ReO2(OMe)⁺ at the neutral's structure is a mixture of spins (⟨S²⟩ is 0.93, against 0.75 for a pure doublet), which makes B2GP-PLYP-D3(BJ) less sure."]}, "run_times": ["ωB97X-D3(BJ) relaxations of a neutral species, with its vibrations, and its single points in four functionals and with spin–orbit coupling, and its ions at that structure, its Hartree–Fock orbitals and its dipole in small fields, in PySCF (8 atoms): 938 s on 8 vCPUs (AMD EPYC).", "a repeat of a neutral's Hartree–Fock orbitals, in PySCF (8 atoms): 22 s on 16 vCPUs (AMD EPYC).", "ωB97X-D3(BJ) single points of a neutral and its cation, with the neutral's Hartree–Fock orbitals and G0W0 levels, in PySCF (8 atoms): 40 s on 4 vCPUs (AMD EPYC)."]}